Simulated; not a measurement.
{"formula": "Na3WO4Cl", "space_group": "P4/nmm", "property": "a calculation that gave no result", "of": "the paramagnet's gap, local moments and mass enhancement, from its d electrons' repulsion", "method": {"name": "DFT+DMFT, starting from the crystal as relaxed in r²SCAN", "program": "Quantum ESPRESSO 7.5", "settings": {"double_counting": "following", "bands": "pbesol", "kelvin": 600, "anion_u": true}, "in_general": "Dynamical mean-field theory solves open d shells' density–density repulsion by quantum Monte Carlo, without magnetic order, spin–orbit coupling or correlations between atoms. It starts from DFT, with a fixed U lowering anions' p levels. U is from linear response (±0.5 eV), and J 70% of the atom's. Gaps are mostly within 1 eV of measurement (Fe₂O₃'s is nearly doubled), γ within about threefold. Some Mott insulators stay metallic. This calculation starts from PBEsol's bands. In our tests its gaps on r²SCAN's and PBEsol's bands differed by up to about 0.8 eV, either way. On r²SCAN's its γ was lower in 9 of 10 metals, typically by 15%, and so further below measurement in 8. On r²SCAN's bands over a third of the high-spin oxides of Mn, Fe and Co didn't settle, and so got no values. On PBEsol's, the fluoride MnF₂'s gap is 2 to 4 eV too narrow. Quantum ESPRESSO gives the bands and U. TRIQS gives the orbitals and lattice sums, and w2dynamics the Monte Carlo, which TRIQS repeats. Our own scripts run the loop, fit the self-energy, and derive gaps, masses and γ."}, "notes": ["Its times may leave out other runs that it had begun."], "structure": {"origin_choice": 2, "cell": {"a": 7.466, "c": 5.31}, "sites": [["Na", "2c", 0.25, 0.25, 0.3536], ["Na", "4d", 0, 0, 0], ["W", "2b", 0.75, 0.25, 0.5], ["O", "8i", 0.25, 0.5593, 0.298], ["Cl", "2c", 0.25, 0.25, 0.8386]], "relaxed_in": "r²SCAN", "starting_structure": "a measured one from the Crystallography Open Database"}, "notes_on_the_results": {"notes": ["In PBEsol without spin, the d shell of W has under 0.25 states in the nearest 1.5 eV of the filled bands or of the empty ones. That is this method's cut-off, so it finds no open shell to correlate."]}, "run_times": {"this_calculation": ["Quantum ESPRESSO, PBEsol ground state with its orbital projections (18 atoms): 47 s on 16 vCPUs (AMD EPYC)."]}}